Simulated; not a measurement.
{"formula": "Y2RhPtAl4", "space_group": "Amm2", "property": "relaxed structure and formation energy", "method": {"name": "r²SCAN", "program": "dft", "known_error": "On alloys and other crystals with few anions or none in our tests, it missed measured formation enthalpies by 0.05 eV per atom and volumes by 1.5% on average. Its competing phases and elements may have used any of our builds. Put on one zero, their energies agreed within 0.13 meV per atom in nine of ten, but about one magnetic run in fifty ended in another state."}, "notes": ["A learned potential took the relaxation's first steps, and DFT finished it. No distortion of lower symmetry was looked for, except any that an order of spins or orbitals brings, so the crystal may be unstable against one.", "The values with spin–orbit coupling rest on a further run, with no atom moved. All the others leave it out.", "The hull is built from a list of measured and predicted phases of these elements, in the same method. Most of those were relaxed by a learned potential and then loosely by DFT, which in a few left the potential's cell as it was.", "In our tests the cohesive energies of 22 transition metals missed by 0.4 eV per atom on average, and a compound carries its elements' errors in proportion.", "The states at the Fermi level are averaged over about 0.1 eV.", "A label such as Y1 counts that element's sites, in the structure's order.", "The formation energy is relative to hcp Y (ferromagnetic in r²SCAN, unlike the real metal; the moments lower that metal by about 40 meV per Y atom), fcc Rh, fcc Pt and fcc Al.", "Our list of phases has no other structure of this formula, so none was compared."], "values": {"formation_energy_eV_per_atom": -0.978, "energy_above_hull_meV_per_atom": 25, "cohesive_energy_eV_per_atom": 5.19, "band_gap_eV": 0.0, "states_at_fermi_level_per_eV_per_atom": 0.56, "unenhanced_sommerfeld_coefficient_mJ_per_K2_per_mol_of_atoms": 1.33, "density_g_per_cm3": 6.37, "volume_Å3_per_atom": 19.01, "magnetic_order": "none", "formation_energy_with_spin_orbit_eV_per_atom": -0.976, "band_gap_with_spin_orbit_eV": 0.0, "states_at_fermi_level_with_spin_orbit_per_eV_per_atom": 0.56, "dimensions_of_bonding": 3, "is_polar": true, "nearest_neighbours_Å": {"Rh–Al": 2.53, "Pt–Al": 2.55, "Y–Rh": 2.85, "Y–Pt": 2.89}, "neighbours": {"Y1": "3 Rh (1 at 2.85 and 2 at 3.12 Å) and 10 Al (4 at 3.13, 2 at 3.21 and 4 at 3.36 Å)", "Y2": "3 Pt (1 at 2.89 and 2 at 3.09 Å) and 10 Al (4 at 3.14, 2 at 3.20 and 4 at 3.39 Å)", "Rh": "6 Al (2 at 2.53 and 4 at 2.57 Å) and 3 Y (1 at 2.85 and 2 at 3.12 Å)", "Pt": "6 Al (2 at 2.55 and 4 at 2.59 Å) and 3 Y (1 at 2.89 and 2 at 3.09 Å)", "Al1": "1 Pt at 2.55 Å, 2 Rh at 2.57 Å, 4 Al (1 at 2.72, 2 at 2.98 and 1 at 3.28 Å) and 5 Y (2 at 3.14, 1 at 3.21 and 2 at 3.36 Å)", "Al2": "1 Rh at 2.53 Å, 2 Pt at 2.59 Å, 4 Al (1 at 2.78, 2 at 2.98 and 1 at 3.28 Å) and 5 Y (2 at 3.13, 1 at 3.20 and 2 at 3.39 Å)"}, "shortest_distances_of_other_pairs_Å": {"Y–Y": 3.76}, "lowest_mixture_of_other_formulas": [{"formula": "Y2Rh3Al9", "space_group": "Cmcm", "share_of_atoms": 0.438, "formation_energy_eV_per_atom": -0.894, "structure_is_from": "the Materials Project"}, {"formula": "YPtAl", "space_group": "Pnma", "share_of_atoms": 0.375, "formation_energy_eV_per_atom": -1.241, "structure_is_from": "the Materials Project"}, {"formula": "Y2RhAl3", "space_group": "P6_3/mmc", "share_of_atoms": 0.188, "formation_energy_eV_per_atom": -0.781, "structure_is_from": "Alexandria"}], "energy_above_that_mixture_meV_per_atom": 25}, "structure": {"cell": {"a": 7.041, "b": 4.191, "c": 10.31}, "sites": [["Y", "2a", 0, 0, 0], ["Y", "2b", 0.5, 0, 0.1294], ["Rh", "2a", 0, 0, 0.276], ["Pt", "2b", 0.5, 0, 0.8491], ["Al", "4c", 0.1932, 0, 0.7179], ["Al", "4c", 0.3028, 0, 0.4089]], "relaxed_in": "r²SCAN", "before_relaxation": {"source": "a calculated one from the Open Quantum Materials Database", "space_group": "Amm2", "cell": {"a": 7.088, "b": 4.21, "c": 10.26}, "sites": [["Y", "2a", 0, 0, 0], ["Y", "2b", 0.5, 0, 0.1326], ["Rh", "2a", 0, 0, 0.2788], ["Pt", "2b", 0.5, 0, 0.8499], ["Al", "4c", 0.1942, 0, 0.7151], ["Al", "4c", 0.3028, 0, 0.4155]]}}, "notes_on_the_results": {"notes": ["No lower state came from starting with parallel or opposed spins."]}, "run_times": {"relaxation_and_ground_state": ["The learned potential PET-MAD, first guess at the structure, which DFT may not use (8 atoms): 11 s on 4 vCPUs (AMD EPYC).", "r²SCAN single point, 9 runs (8 atoms): from 13 s (240 k-points, light settings) to 26 s (576 k-points) on 4 vCPUs (AMD EPYC), summing to 3.0 min.", "r²SCAN single point, 4 runs (16 atoms, spin-polarised, light settings): from 11 s (150 k-points) to 37 s (120 k-points) on 16 vCPUs (AMD EPYC), summing to 74 s.", "r²SCAN relaxation, 2 runs (8 atoms): 10 s (576 k-points, 4 steps) and 11 s (240 k-points, 6 steps) on 16 vCPUs (AMD EPYC).", "r²SCAN single point with band energies (8 atoms, 288 k-points, bands at 244 k-points): 9 s on 16 vCPUs (AMD EPYC).", "r²SCAN single point with density of states (8 atoms, 108 k-points, 864-point k-mesh for the density of states): 21 s on 4 vCPUs (AMD EPYC).", "r²SCAN+SOC single point with density of states (8 atoms, 108 k-points, 864-point k-mesh for the density of states): 20 s on 16 vCPUs (AMD EPYC).", "Together these used 47 vCPU-minutes."]}}